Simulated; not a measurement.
{"formula": "Ti2SnC", "space_group": "P6_3/mmc", "property": "the elastic constants, and the bulk, shear and Young's moduli, in a hybrid", "method": {"name": "small strains in a hybrid, starting from the crystal as relaxed in r²SCAN0", "program": "dft", "run_in": "r²SCAN0", "as_run": ["The DFT code strained the relaxed crystal in r²SCAN0. Its stresses are corrected for a coarse k-mesh by runs of r²SCAN. r²SCAN has next to no gap there, so a second coarse mesh checks that correction. With unscreened exchange a metal's shear constants may be further off."], "in_general": "The crystal is strained slightly along each independent direction, in the hybrid that relaxed it and its own magnetic order. Each cell's atoms are relaxed on a coarse k-mesh, and r²SCAN's change of stress on a fine one corrects for that, except in a magnetic or correlated insulator, or where a strain nearly closes r²SCAN's gap. The moduli are Hill's means at 0 K. The DFT code relaxes the crystal and each strained cell's atoms, and gives the stresses. Our own scripts combine them and fit the constants.", "caveats": ["Those differ slightly, which adds to the error of any difference between the runs, and can by itself fail a check."]}, "notes": ["The DFT code strained the relaxed crystal in r²SCAN0. Its stresses are corrected for a coarse k-mesh by runs of r²SCAN. r²SCAN has next to no gap there, so a second coarse mesh checks that correction. With unscreened exchange a metal's shear constants may be further off."], "structure": {"cell": {"a": 3.133, "c": 13.73}, "sites": [["Ti", "4f", "1/3", "2/3", 0.5803], ["Sn", "2c", "1/3", "2/3", 0.25], ["C", "2a", 0, 0, 0]], "relaxed_in": "r²SCAN0", "starting_structure": "a calculated one from the Materials Project"}, "values": {"bulk_modulus_in_GPa": 158, "shear_modulus_in_GPa": 114, "Young's_modulus_in_GPa": 276}, "notes_on_the_results": {"notes": ["Elastic constants in GPa (atoms relaxed under strains of about 2%, x along a and y in the plane of a and b): C₁₁ = 319, C₁₂ = 94.7, C₁₃ = 69.5, C₃₃ = 315, C₄₄ = 109.", "A polycrystal, by Hill's mean: bulk modulus 158 GPa, shear modulus 114 GPa, Young's modulus 276 GPa, Poisson's ratio 0.21.", "With 243 k-points on the coarse mesh in place of 128, the bulk and shear moduli are 158 and 107 GPa, and single strains' stiffnesses move by up to 16%.", "Held at r²SCAN0's lattice and not its own, and with its atoms relaxed, r²SCAN gives a bulk modulus of 159 GPa and a shear modulus of 106 GPa."], "on_the_method": {"caveats": ["With 243 k-points on the coarse mesh in place of 128, the bulk and shear moduli are 158 and 107 GPa, and single strains' stiffnesses move by up to 16%."]}}, "run_times": {"this_calculation": ["r²SCAN relaxation in a fixed cell for the elastic constants, 5 runs (8 atoms, 2,420 k-points): from 11 s (3 steps) to 86 s (5 steps) on 16 vCPUs (AMD EPYC), summing to 3.2 min.", "r²SCAN0 relaxation in a fixed cell for the elastic constants, 4 runs (8 atoms, 128 k-points): from 83 s (4 steps) to 3.7 min (6 steps) on 16 vCPUs (AMD EPYC), summing to 9.8 min.", "r²SCAN single point for the elastic constants, 8 runs (8 atoms): from 5 s (128 k-points) to 9 s (243 k-points) on 4 vCPUs, summing to 52 s.", "r²SCAN single point for the elastic constants, 2 runs (8 atoms, 2,420 k-points): 16 s each on 4 vCPUs (Intel Xeon).", "r²SCAN single point for the elastic constants, 2 runs (8 atoms, 2,420 k-points): 13 to 14 s each on 16 vCPUs (AMD EPYC).", "r²SCAN0 single point for the elastic constants, 4 runs (8 atoms, 243 k-points): 33 to 95 s each on 16 vCPUs, summing to 4.5 min.", "Together these used 4.9 vCPU-hours."]}}